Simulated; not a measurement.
{"formula": "NaPuSn2Cl8", "space_group": "P-1", "property": "electric field gradients and quadrupole couplings", "method": {"name": "r²SCAN+U (U = 1 eV on Pu)", "program": "dft", "known_error": "In our tests on 74 crystals, none a known magnet or with a U, 83 quadrupole couplings lay typically 10% from the measured ones, but small ones can be far off, and in four salts with nearly degenerate d orbitals Fe's Mössbauer splittings were mostly 1.6 to 3 times too large."}, "notes": ["The gradients are for atoms at rest. Vzz is the tensor's principal value of largest size. A coupling is the size of eQVzz/h, for the isotope's tabulated quadrupole moment Q (Stone, IAEA, INDC(NDS)-0833, 2021). A site's number counts its element's sites in the structure's order.", "Spin–orbit coupling is left out, which can move the gradients at and beside Pu and Sn. In our tests it moved some heavy elements' by next to nothing, and Bi's in Bi₂Se₃ by over half.", "The gradients are those of the magnetic state, whose order, uneven filling of the orbitals or slight distortion can give a site a gradient or an asymmetry that the structure's symmetry forbids. Where it makes a site's atoms differ, the largest is given. An NQR line leaves out the hyperfine field of that order, which would split it.", "The remaining notes are on the crystal's structure and ground state.", "With spin–orbit coupling a gap in r²SCAN+U is usually too narrow, so it needn't be nearer the real one than the gap without.", "r²SCAN+U can choose the wrong magnetic order, or give one to a crystal that really has none."], "caution": "Some of these results are doubtful; see the notes after them.", "values": {"sites": {"Na": {"Vzz_1e21_V_per_m2": 0.3, "asymmetry": 0.95, "isotope": "23Na", "quadrupole_coupling_size_MHz": 0.75, "highest_NQR_line_MHz": 0.428}, "Pu": {"Vzz_1e21_V_per_m2": null}, "Sn": {"Vzz_1e21_V_per_m2": -10.8, "asymmetry": 0.14}, "Cl1": {"Vzz_1e21_V_per_m2": 6.84, "asymmetry": 0.76, "Vzz_axis": "at 32° to its shortest bond (to Pu)", "isotope": "35Cl", "quadrupole_coupling_size_MHz": 13.5, "highest_NQR_line_MHz": 7.38}, "Cl2": {"Vzz_1e21_V_per_m2": 5.9, "asymmetry": 0.71, "Vzz_axis": "at 34° to its shortest bond (to Pu)", "isotope": "35Cl", "quadrupole_coupling_size_MHz": 11.7, "highest_NQR_line_MHz": 6.31}, "Cl3": {"Vzz_1e21_V_per_m2": 8.36, "asymmetry": 0.53, "Vzz_axis": "at 25° to its shortest bond (to Pu)", "isotope": "35Cl", "quadrupole_coupling_size_MHz": 16.5, "highest_NQR_line_MHz": 8.63}, "Cl4": {"Vzz_1e21_V_per_m2": 9.4, "asymmetry": 0.73, "Vzz_axis": "towards a neighbouring Sn", "isotope": "35Cl", "quadrupole_coupling_size_MHz": 18.6, "highest_NQR_line_MHz": 10.1}}}, "structure": {"cell": {"a": 6.199, "b": 6.629, "c": 8.766, "alpha": 89.89, "beta": 89, "gamma": 89.63}, "sites": [["Na", "1a", 0, 0, 0], ["Pu", "1b", 0, 0, 0.5], ["Sn", "2i", 0.486, 0.502, 0.7613], ["Cl", "2i", 0.2048, 0.815, 0.2554], ["Cl", "2i", 0.2558, 0.8791, 0.7376], ["Cl", "2i", 0.2494, 0.3339, 0.4587], ["Cl", "2i", 0.2747, 0.3349, 0.0392]], "relaxed_in": "r²SCAN+U (U = 1 eV on Pu)", "starting_structure": "a calculated one from the Alexandria database"}, "ground_state": {"method": "r²SCAN+U", "program": "dft", "energy_above_hull_meV_per_atom": 41, "magnetic_order": "ferromagnetic", "kind_of_order_is_decided_in_this_method": false}, "notes_on_the_results": {"notes": ["In 10²¹ V/m², Vzz comes out as +21.5 (asymmetry 0.50) at Pu. That isn't given as a value, since the f shell may be partly filled, and this calculation can't be relied on for which of its orbitals are filled.", "By Löwdin's projections, Cl1's p orbital along the axis of Vzz holds 1.73 electrons, and the two across it 1.88 each on average; Cl3's p orbital along the axis of Vzz holds 1.70 electrons, and the two across it 1.86 each on average; Cl4's p orbital along the axis of Vzz holds 1.71 electrons, and the two across it 1.89 each on average. These counts move charge from anions to cations, so they compare only between sites with like neighbours, and to about 0.03 electron. In our tests an imbalance of under 0.2 electron followed the gradient poorly.", "Where the asymmetry is near 1, Vzz's sign and axis say little.", "The remaining notes are on the crystal's structure and ground state.", "The ground state's moments on plutonium are the spins alone, without the orbital moments that spin–orbit coupling brings. The real moments on plutonium, and their order, may be quite different, or they may vanish.", "The magnetic order is undecided, since the lowest states are too close to rank with confidence.", "The gap depends on the order: in r²SCAN+U and on the same k-points, another state, with opposed spins and no net moment, has a gap that is 0.08 eV wider.", "The electrons with a U may settle in several states, and this is the lowest that a search found in this cell."]}, "run_times": {"this_property": ["r²SCAN+U single point with electric field gradients (12 atoms, 108 k-points, spin-polarised): 51 s on 16 vCPUs (Intel Xeon).", "r²SCAN+U single point (12 atoms, 108 k-points, spin-polarised): 89 s on 16 vCPUs (Intel Xeon).", "Together these used 37 vCPU-minutes."]}}